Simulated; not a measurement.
{"formula": "CuPN2", "space_group": "I-42d", "property": "core-level binding energy in X-ray photoemission", "of": {"line": "Cu 2p3/2"}, "method": {"name": "HSE06 without the valence electrons' spin–orbit coupling, with a core electron taken out of one atom in a supercell of 64 atoms, and the valence electrons relaxed (ΔSCF)", "program": "dft", "known_error": "In our tests without moments, this calculation in HSE06 put 15 measured lines of elements past Ti too low by 0.4 to 2.8 eV, so only differences between one element's crystals should be set against measurements."}, "notes": ["The hole leaves the supercell charged. The DFT code adds 0.40 eV for its periodic images, with the electrons' permittivity of 6.0 to 6.1 that it gives in r²SCAN.", "Counted from the valence band's top, an energy tells as much of that top as of the atom's charge, and a spectrum that is counted from the Fermi level would lie higher.", "The energies are the calculation's own, with no measured line to set their scale. In the supercell, the DFT code's search for a lower state of the electrons was off. Satellites, vibrations and surfaces are left out.", "The remaining notes are on the crystal's structure and ground state.", "The gap in r²SCAN is typically 20 to 30% too narrow, by our tests."], "values": {"binding_energy_from_the_valence_band_top_eV": 928.95, "counted_from": "the valence band's top"}, "structure": {"cell": {"a": 4.461, "c": 7.692}, "sites": [["Cu", "4a", 0, 0, 0], ["P", "4b", 0, 0, 0.5], ["N", "8d", 0.3341, 0.25, 0.125]], "relaxed_in": "r²SCAN", "starting_structure": "a calculated one from the Materials Project"}, "ground_state": {"method": "r²SCAN", "program": "dft", "energy_above_hull_meV_per_atom": 16, "magnetic_order": "none"}, "notes_on_the_results": {"notes": ["The same calculation in plain r²SCAN gives 935.30 eV. Part of that difference is the core's own, and alike in all of the element's crystals.", "The energies include +0.09 eV, by which a finer search of the k-points moves their zero in the ground state's own functional."]}, "run_times": {"this_property": ["HSE06 single point (8 atoms, 4×4×4 k-mesh): 8 s on 16 vCPUs (AMD EPYC).", "r²SCAN DFPT permittivity and Born charges with their ground state (8 atoms, 245 k-points, 480-point k-mesh for the field's response in a reduced basis): 8.4 min on 4 vCPUs (AMD EPYC).", "pydefect, image-charge correction: 2 s on 4 vCPUs (AMD EPYC).", "HSE06 ΔSCF core-level binding energy from a ground state and a spin-polarised core-hole run (64 atoms, 2×2×2 k-mesh): 6.2 min on 16 vCPUs (AMD EPYC).", "r²SCAN single point (8 atoms, 4×4×4 k-mesh): 4 s on 4 vCPUs (AMD EPYC).", "r²SCAN ΔSCF core-level binding energy from a ground state and a spin-polarised core-hole run (64 atoms, 2×2×2 k-mesh): 29 s on 16 vCPUs (AMD EPYC).", "Together these used 2.4 vCPU-hours."]}}